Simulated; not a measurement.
{"formula": "SrZn2Ga5", "space_group": "Immm", "property": "Bader charges", "method": {"name": "r²SCAN, with Bader's analysis of the density", "program": "our DFT code", "known_error": "In our tests on over 100 crystals, our DFT code's and VASP's mean charges of an element differed by 0.01 e in the median, and by about 0.3 e at most, in perchlorates, where our DFT code's match a calculation with all the electrons."}, "notes": ["A Bader charge is not an oxidation state: in a salt it's usually smaller, and in an alloy it also counts how the atoms share the space.", "Our own script averages the atoms' charges, and gives any maximum of the density on a bond between two like atoms of a non-metal or metalloid to those atoms.", "Electrons between the atoms, as in an electride, count as an atom's unless the density has a maximum there."], "structure": {"cell": {"a": 4.367, "b": 7.024, "c": 10.113}, "sites": [["Sr", "2a", 0, 0, 0], ["Zn", "4j", 0.5, 0, 0.2518], ["Ga", "2d", 0.5, 0, 0.5], ["Ga", "8l", 0, 0.1853, 0.3643]], "relaxed_in": "r²SCAN", "starting_structure": "a calculated one from the Alexandria database"}, "values": {"mean_charges_e": {"Sr": 1.39, "Zn": -0.15, "Ga": -0.22}, "mean_basin_volumes_Å3": {"Sr": 19.7, "Zn": 17.6, "Ga": 20.1}}, "ground_state": {"method": "r²SCAN", "program": "our DFT code", "energy_above_hull_meV_per_atom": 88, "magnetic_order": "none"}, "run_times": {"this_property": ["Our DFT code, r²SCAN single point with Bader charges (8 atoms, 576 k-points): 21 s on 4 vCPUs (AMD EPYC)."]}}